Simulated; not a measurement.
{"formula": "In4Se3", "space_group": "Pnnm", "property": "the elastic constants, and the bulk, shear and Young's moduli, in HSE06", "method": {"name": "small strains in HSE06, starting from the crystal as relaxed in HSE06", "program": "dft", "run_in": "HSE06", "as_run": ["The DFT code strained the relaxed crystal in HSE06. Its stresses are corrected for a coarse k-mesh by runs of r²SCAN."], "by_quantity": ["bulk modulus: HSE06, Hill's mean"], "in_general": "The crystal is relaxed in HSE06, with D3 dispersion if its ground state is in HSE06+D3 or has layers, chains or molecules, and strained slightly along each independent direction, in its magnetic order. Each cell's atoms are relaxed on a coarse k-mesh, and r²SCAN's change of stress on a fine one corrects for that, except in magnetic, correlated or nearly gapless insulators. The moduli are Hill's means at 0 K. The DFT code relaxes the crystal and each strained cell's atoms, and gives the stresses. Our own scripts combine them and fit the constants."}, "notes": ["The DFT code strained the relaxed crystal in HSE06. Its stresses are corrected for a coarse k-mesh by runs of r²SCAN."], "structure": {"cell": {"a": 12.476, "b": 15.791, "c": 4.102}, "sites": [["In", "4g", 0.0306, 0.1901, 0], ["In", "4g", 0.1087, 0.425, 0], ["In", "4g", 0.1461, 0.0394, 0], ["In", "4g", 0.1573, 0.7111, 0], ["Se", "4g", 0.3444, 0.4347, 0], ["Se", "4g", 0.3492, 0.1012, 0], ["Se", "4g", 0.3556, 0.7714, 0]], "relaxed_in": "HSE06", "starting_structure": "a calculated one from the Materials Project"}, "values": {"bulk_modulus_in_HSE06_in_GPa": 24, "shear_modulus_in_HSE06_in_GPa": 15, "Young's_modulus_in_HSE06_in_GPa": 38}, "notes_on_the_results": {"notes": ["Elastic constants in GPa (atoms relaxed under strains of about 1%, x along a and y in the plane of a and b): C₁₁ = 54.8, C₁₂ = 10.9, C₁₃ = 13.7, C₂₂ = 24.7, C₂₃ = 21.7, C₃₃ = 60.6, C₄₄ = 20.1, C₅₅ = 14.8, C₆₆ = 16.3.", "A polycrystal, by Hill's mean: bulk modulus 23.6 GPa, shear modulus 15.2 GPa, Young's modulus 37.5 GPa, Poisson's ratio 0.23.", "Held at HSE06's lattice and not its own, and with its atoms relaxed, r²SCAN gives a bulk modulus of 25.8 GPa and a shear modulus of 15.7 GPa."]}, "run_times": {"this_calculation": ["r²SCAN relaxation in a fixed cell for the elastic constants, 5 runs (28 atoms, 72 k-points): from 5 s (6 steps) to 8 s (8 steps) on one H100 GPU, summing to 32 s.", "r²SCAN relaxation in a fixed cell for the elastic constants, 2 runs (28 atoms, 72 k-points, 6 steps): 2.1 to 3.1 min each on 16 vCPUs (AMD EPYC).", "HSE06 relaxation in a fixed cell for the elastic constants, 6 runs (28 atoms, 4 k-points): from 46 s to 1.8 min (both of those: 7 steps) on 16 vCPUs, summing to 6.5 min.", "r²SCAN single point for the elastic constants, 8 runs (28 atoms): from 8 s (4 k-points) to 76 s (72 k-points) on 4 vCPUs, summing to 3.5 min.", "r²SCAN single point for the elastic constants, 4 runs (28 atoms, 72 k-points): 16 to 29 s each on 16 vCPUs, summing to 81 s.", "Together these used 3.7 vCPU-hours and 32 s of an H100."]}}